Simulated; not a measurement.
{"step": "SiH3Cl* → SiH3* + Cl*", "covered_by": "F*, 8 in the cell, or 5.1 a nm²", "face": "IrSi(011)", "about": "Part of a network of reactions for the thermal atomic layer deposition of IrSi on itself. The slab was cut from the crystal at rev-vdW-DF2's lattice (a = 5.556, b = 3.295, c = 6.265 Å), and is 7.4 Å thick, with its lowest 50% of atoms held and Si outermost. In rev-vdW-DF2 it had the lowest surface energy, by only 1 to 3%, of 38 endings of 9 low-index faces that aren't polar, each in its smallest cell, at chemical potentials midway between those of the film's equilibria with its two neighbouring solids. In rev-vdW-DF2's tests of this slab with Cl, CO and an adatom, a finer k-mesh than the energies' moved an energy of adsorption by up to 0.03 eV (1.6%), and more held layers by 0.07 eV (4.1%), where the percentages are of those energies' mean size.", "method": "Plane-wave PAW DFT in our DFT code. rev-vdW-DF2 made the structures and vibrations, from starts that learned potentials proposed, and r²SCAN+rVV10, optB88-vdW and RPBE are single points on those structures. optB88-vdW is close kin to rev-vdW-DF2, so their agreement shows little. RPBE has no dispersion, so it binds large fragments too weakly, to the slab and to each other. A star marks what is adsorbed. Energies are electronic, with no zero-point energy unless they say so. PET-MAD ran with D3 dispersion. The slab is Ir48Si48, with its lowest 48 atoms held, in a cell of 1.57 nm² by 25 Å, with a dipole correction. Its k-mesh is 2×2 shifted for structures and 2×2 shifted for energies, which are extrapolated from a Gaussian smearing of 0.2 eV. Each energy had a search for lower electronic states. rev-vdW-DF2's also tested for a magnet, and the other methods have spin only where it found one. In a bond or a structure the slab's atoms are marked (s) and the layer's (l), and z is from the slab's highest atom under the layer alone. Atoms count as bonded within 1.22 times the sum of their covalent radii plus 0.1 Å, and hollows of different stacking aren't told apart. Wavenumbers are with the slab held still, so by the reduced mass the stretch of a bond to one of its atoms is too low, by up to about half where that atom is much the lighter. The layer is held still too, so the stretch of a heavy atom's bond to one of its light atoms can be several times too low. The layer's copies are spectators, and whatever the equation names is added to them. Every structure has that same count, which stay whole on the slab but are arranged anew, and its energy is taken against the layer alone, as its own search arranged it, which needn't be the lowest way. What is added can squeeze the spectators into the rest of a small cell, which can cost more than on a wide face at this coverage. Only a metal atom that is added, bare or in a complex, may bond to spectators, and not if one of its ligands is their like. Any other bond to one counts as another species, and so as another step. Whether such a layer would form, or last at a process's temperature, isn't tested here. Each reactant and product is at its lowest found, in a cell of its own with the whole layer. But SiH3Cl* was sought by landing the free molecule, so a lower form may lie behind a barrier. A path may pass through such a form, and the values still count from the given one.", "the_layer_alone_in_rev-vdW-DF2": {"copies_by_their_bonds": {"F to 1 Si": 8}}, "search": "The learned potential PET-MAD began 36 scans and 80 guesses with the bonds half made, tried tops in 144 further arrangements of the spectators, and refined the lowest. DFT tried 1 of its lowest paths, and a lower one may exist. Moves between sites, of the spectators too, are taken to be faster than the step.", "known_errors": ["Against 15 barriers of small molecules on Ru, Rh, Ir and NiAl, derived from measurements (three are those of functionals that match molecular beams, one of them RPBE), the mean absolute error was 0.41 eV (46% of the mean size) in rev-vdW-DF2, 0.50 (55%) in r²SCAN+rVV10, 0.35 (39%) in optB88-vdW and 0.16 (18%) in RPBE. On average rev-vdW-DF2 put the 7 from the gas 0.56 eV (77%) too low, the 5 splittings on the surface 0.29 eV (31%) too low and the 3 recombinations 0.28 eV (22%) too high. In rev-vdW-DF2, 29 differences between them of over 0.2 eV (0.87 on average) were 58% off, and 86% had the right sign. So rev-vdW-DF2 missed our pass mark (0.2 eV and 25%, with differences under 50% off and 85% right in sign). RPBE met it. Trends between faces are barely tested. No measured case had a halogen, a precursor or a large ligand, or was on Mo or a silicide.", "That check is of clean faces. Among spectators only two values were checked, water's binding among O on Ru and CO's barrier to burning among O on Rh (with 0.44 of a layer, against the measured 0.5), and the mean absolute error was 0.18 eV (20% of the mean size) in rev-vdW-DF2, 0.33 (37%) in r²SCAN+rVV10, 0.18 (21%) in optB88-vdW and 0.27 (30%) in RPBE. These are too few for a pass.", "A lower arrangement may exist. A fragment that is no step's reactant has seldom had such a start.", "Of 161 random states and tops on covered faces, a search twice as long from another seed found one lower by over 0.1 eV for 29 (18%), by 1.12 eV at most, and only a higher one for 25. It found one for 1 of the 2 that had none.", "In 14 random cases with no spin in the narrower cells, VASP's r²SCAN+rVV10 gave the saddles' heights over their two ends within 0.008 eV of this program's on average (1.0% of their mean size), and 0.04 eV at worst."], "outcome": "The top is a saddle that was converged on DFT's forces, with a negative curvature along its mode. DFT relaxations from its two sides gave the structures before and after it. Those could stop at 0.05 eV/Å, so either may be a shelf and no true minimum.", "top_above_the_reactants_eV": {"covered": {"rev-vdW-DF2": 1.66, "r²SCAN+rVV10": 1.66, "optB88-vdW": 1.78, "RPBE": 2.05, "range": "0.39 eV, 22% of their mean size (0.12 eV without RPBE)"}}, "top_above_the_free_molecule_eV": {"covered": {"rev-vdW-DF2": 1.07, "r²SCAN+rVV10": 0.98, "optB88-vdW": 1.11, "RPBE": 2.21, "range": "1.23 eV, 92% of their mean size (0.13 eV without RPBE)", "signs": "agree"}}, "top_above_the_products_eV": {"covered": {"rev-vdW-DF2": 2.47, "r²SCAN+rVV10": 2.63, "optB88-vdW": 2.43, "RPBE": 2.43, "range": "0.20 eV, 8% of their mean size (0.20 eV without RPBE)"}}, "reaction_energy_eV": {"covered": {"rev-vdW-DF2": -0.81, "r²SCAN+rVV10": -0.97, "optB88-vdW": -0.65, "RPBE": -0.38, "range": "0.59 eV, 84% of their mean size (0.32 eV without RPBE)", "signs": "agree"}}, "rates": {"about": "By transition-state theory, at kT/h over the highest in free energy of the top and the two sides, with no tunnelling, diffusion or count of equivalent paths. Where two fragments meet, a constant is per site, and is to be multiplied by both coverages. The adsorbate's atoms vibrate harmonically on a rigid slab, with imaginary modes and those under 50 cm⁻¹ raised to that, which understates the entropy of what is loosely bound. They leave out the layer's own vibrations and the entropy of its arrangements.", "°C": [200, 300, 400], "forward": {"rev-vdW-DF2_zero_point_change_to_the_top_eV": 0.01, "rev-vdW-DF2_prefactor_over_the_top_at_300_°C_per_s": "1.2e+12", "log10_rate_constant_per_s": {"rev-vdW-DF2": [-5.7, -2.6, -0.4], "r²SCAN+rVV10": [-5.7, -2.6, -0.4], "optB88-vdW": [-7.0, -3.7, -1.3], "RPBE": [-9.9, -6.0, -3.3], "range": [4.2, 3.4, 2.9], "range_without_RPBE": [1.3, 1.1, 0.9]}}, "backward": {"rev-vdW-DF2_zero_point_change_to_the_top_eV": 0.01, "rev-vdW-DF2_prefactor_over_the_top_at_300_°C_per_s": "1.9e+13", "log10_rate_constant_per_s": {"rev-vdW-DF2": [-13.2, -8.6, -5.3], "r²SCAN+rVV10": [-14.8, -9.9, -6.4], "optB88-vdW": [-12.7, -8.1, -4.9], "RPBE": [-12.8, -8.2, -5.0], "range": [2.1, 1.8, 1.5], "range_without_RPBE": [2.1, 1.8, 1.5]}}, "from_the_gas": {"about": "Of an ideal gas that is trapped at every collision, and then either leaves or takes this step, on 15 sites a nm². It assumes a free way to where the path begins, which may be a ready hole in the layer, so the real chance may be orders of magnitude lower.", "collisions_per_site_and_s_at_10_Pa": [9900.0, 9000.0, 8300.0], "log10_chance_per_collision_if_the_way_in_is_free": {"rev-vdW-DF2": [-15.7, -13.6, -12.0], "r²SCAN+rVV10": [-14.8, -12.8, -11.4], "optB88-vdW": [-16.2, -14.0, -12.3], "RPBE": [-27.9, -23.6, -20.6], "range": [13.1, 10.8, 9.2], "range_without_RPBE": [1.4, 1.2, 0.9]}}}, "in_rev-vdW-DF2": {"apart": {"SiH3Cl*": "H to 1 Ir", "Cl*": "Cl to 2 Ir", "SiH3*": "Si to 2 Ir; H to 1 Ir"}, "along_the_path": {"before": {"eV_against_the_top_on_the_structures_mesh": -1.57, "parting_Si1–Cl5_Å": 2.11, "bonded": "no bond to the slab"}, "top": {"eV_against_the_top_on_the_structures_mesh": 0.0, "parting_Si1–Cl5_Å": 2.59, "bonded": "Si to 1 Ir; Cl to 1 Ir"}, "after": {"eV_against_the_top_on_the_structures_mesh": -0.76, "parting_Si1–Cl5_Å": 3.52, "bonded": "Si to 1 Ir; Cl to 2 Ir and 1 Si"}}, "at_the_top": {"bonds_to_the_slab_Å": {"Si1–Ir(s)": [2.7], "Cl5–Ir(s)": [2.42]}, "own_bonds_Å": {"Si1–H2": 1.48, "Si1–H3": 1.49, "Si1–H4": 1.49, "Si1–Cl5": 2.59}, "bader_charge_e": 0.09, "bader_charges_e": {"Si1": 2.31, "H2": -0.6, "H3": -0.61, "H4": -0.61, "Cl5": -0.4}, "work_function_eV": {"the_layer_alone": 6.68, "with_it": 6.39}, "wavenumbers_cm-1": "135i 73 102 134 175 230 322 486 602 831 878 1023 2153 2165 2222", "to_the_nearest_spectators_Å": ["H2–F(l) 2.11", "Si1–F(l) 2.71", "Cl5–F(l) 2.90"], "structure_Å": "Si1 0.00 0.00 2.03; H2 1.11 -0.94 2.31; H3 -1.34 -0.65 2.07; H4 0.15 1.00 3.13; Cl5 -1.07 2.25 1.31; Ir(s) 0.21 -0.16 -0.65; Ir(s) -1.83 1.86 -0.95; F(l) 1.28 -2.89 1.51; F(l) 2.34 1.30 1.60; F(l) -2.85 4.52 1.55"}}, "notes": ["On the clean face's lowest proposed path DFT found no saddle, as it only falls towards the products, so there is no top to compare.", "In RPBE the reactant lies above the free molecule at this structure, so barriers and rates from that state mean little there."], "doubts": ["Some of these results are doubtful; see the notes after them."], "notes_on_the_results": {"doubts": ["On PET-MAD 29 of 56 starts of SiH3Cl* broke up, so it may split where it reaches the slab, as most of those starts put it in a ready hole in the layer. Its state is only the lowest that stayed whole."]}, "run_times": ["a search for a fragment's layers with the learned potential PET-MAD (120 atoms): 2,787 s on 16 vCPUs (AMD EPYC).", "anneals by molecular dynamics, and relaxations with a learned potential, and not DFT (104 atoms): 129 s on one shared H100.", "relaxations with a learned potential, and not DFT (104 atoms): 2 s on one shared H100.", "rev-vdW-DF2 relaxation of a slab in our DFT code, 2 runs (104 atoms): 118 to 289 s each on 16 vCPUs (AMD EPYC, Intel Xeon).", "rev-vdW-DF2 single point on a slab in our DFT code, with a search for lower electronic states, 4 runs (104 to 109 atoms): 55 to 424 s each on 16 vCPUs (AMD EPYC, Intel Xeon).", "a search for a fragment's poses with the learned potential PET-MAD (101 atoms): 256 s on 16 vCPUs (Intel Xeon).", "a search for a step's saddles with the learned potential PET-MAD, 2 runs (101 to 109 atoms): 2,793 to 5,234 s each on 16 vCPUs (AMD EPYC, Intel Xeon).", "a search for a fragment's poses among spectators with the learned potential PET-MAD (109 atoms): 478 s on 16 vCPUs (AMD EPYC).", "rev-vdW-DF2 search for a saddle and its ends in our DFT code, with the learned potential PET-MAD choosing the steps (109 atoms): 655 s on 16 vCPUs (AMD EPYC).", "r²SCAN+rVV10 single point on a slab in our DFT code, with a search for lower electronic states, 2 runs (104 to 109 atoms): 221 to 343 s each on 16 vCPUs (Intel Xeon).", "optB88-vdW single point on a slab in our DFT code, with a search for lower electronic states, 2 runs (104 to 109 atoms): 41 to 58 s each on 16 vCPUs (AMD EPYC).", "RPBE single point on a slab in our DFT code, with a search for lower electronic states, 2 runs (104 to 109 atoms): 50 to 82 s each on 16 vCPUs (Intel Xeon).", "rev-vdW-DF2 force constants of an adsorbate by finite differences in our DFT code (109 atoms): 967 s on 16 vCPUs (Intel Xeon)."]}